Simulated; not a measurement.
{"formula": "CaSO4", "space_group": "Cmcm", "property": "point defect", "of": {"defect": "Li on Ca's site"}, "method": {"name": "HSE06 supercell at one k-point, with the atoms held where r²SCAN left them after a search in PBEsol, and corrected for its size", "program": "VASP 6.6.1, with our DFT code for the band gap and the permittivities, and pydefect 0.10.1 for the correction", "known_error": "Only two deep acceptors' levels were checked, which were 0.06 and 0.13 eV deeper than measured; it binds localised holes less deeply than our study in r²SCAN, by up to 2 eV in the widest gaps."}, "notes": ["Charges from +1 to −1 were calculated, in a supercell of 72 atoms whose images lie 9.9 Å apart. There, at one mean-value k-point, away from Γ, VASP relaxed seven defect structures with PBEsol, and then, with r²SCAN, the best at each charge that the defect held. A relaxation stops, often at its first step in the second functional, once it is predicted to gain under 4 meV more in the first or 8 meV in the second, and that gain is counted. One that runs out of steps may have up to 50 meV left. The size correction (after Kumagai and Oba) uses a static permittivity of 5.8 to 7.3 by axis.", "Only the nearest neighbours are listed, so longer bonds may be left out.", "The remaining notes are on the crystal's structure and ground state.", "The gap in r²SCAN is typically 20 to 30% too narrow, by our tests."], "caution": "Some of these results are doubtful; see the notes after them.", "values": {"host_band_gap_eV": 8.09, "stable_charges": [0, -1], "further_charges_may_be_stable": true, "transition_levels": [{"charges": "0/-1", "above_valence_band_eV": 0.73, "below_conduction_band_eV": 7.37}]}, "structure": {"cell": {"a": 7.005, "b": 6.203, "c": 7.011}, "sites": [["Ca", "4c", 0, 0.1495, 0.25], ["S", "4c", 0, 0.6531, 0.25], ["O", "8f", 0, 0.2036, 0.5813], ["O", "8g", 0.1702, 0.512, 0.25]], "relaxed_in": "r²SCAN", "starting_structure": "a measured one from the Crystallography Open Database"}, "ground_state": {"method": "r²SCAN", "program": "our DFT code", "energy_above_hull_meV_per_atom": 0, "magnetic_order": "none"}, "notes_on_the_results": {"notes": ["VASP then ran HSE06 on two of the defect's structures and on the perfect cell, with the atoms held. Those are the states that were stable in r²SCAN or might become so, and the hybrid hasn't tested any other charge. The valence-band top is the perfect cell's highest level, moved by r²SCAN's step from its k-point to the true top, and the gap of 8.1 eV is HSE06's by our DFT code.", "As the Fermi level rises through the gap, the defect's charge goes from 0 to −1. (0/−1) lies 0.73 eV above the valence-band top and 7.37 eV below the conduction-band bottom. No positive state was found to be stable in the gap (but no starting structure put a second hole into the first one's distortion).", "Counting from the valence-band top, the study from r²SCAN's energies, in the same gap, has (0/−1) at 1.78 eV. That study's energy at a charge of 0 isn't plain r²SCAN's, whose self-interaction tends to spread a carrier. The trapped hole's energy is taken from its orbital, as calculated in the same structure without that carrier.", "At a charge of −1, it has 8 O at 2.30 to 2.63 Å, where Ca had 8 O at 2.35 to 2.55 Å. At a charge of 0, with one unpaired electron and 86% of the atoms' spin on two O, it has 5 O at 2.11 to 2.59 Å, where Ca had 8 O at 2.35 to 2.55 Å (of which 3 O are now 2.89 to 3.09 Å away), and lies 0.5 Å off the site.", "With self-interaction taken out, the study in r²SCAN traps a hole 1.78 eV from the valence-band top, at a charge of 0. Methods can differ by half an eV or more on such a carrier, even on one structure.", "HSE06 often makes so wide a gap too narrow, by a few tenths of an eV or, in the widest, by over 2 eV, so levels may lie further from one edge or both than is given, and one just inside the true gap may be missed."]}, "run_times": {"this_property": ["Our DFT code, r²SCAN single point (12 atoms, 72 k-points): 7 s on 4 vCPUs (AMD EPYC).", "Our DFT code, HSE06 single point (12 atoms, 32 k-points): 12 s on 16 vCPUs (AMD EPYC).", "Our DFT code, r²SCAN single point with band energies (12 atoms, 108 k-points, bands at 4 k-points): 8 s on 4 vCPUs (AMD EPYC).", "Our DFT code, r²SCAN DFPT Γ-point phonons, permittivity and Born charges with their ground state (12 atoms, 72 k-points, further k-points of its own for the field's response): 16 s on 16 vCPUs (AMD EPYC).", "pydefect, finite-size charge corrections, 17 runs: 2 to 4 s each on 4 vCPUs, summing to 46 s.", "Its runs, timed or not, include those on the perfect crystal, and the semilocal search for the defect's structures."]}}